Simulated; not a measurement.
{"formula": "Na2AgPbF6", "space_group": "R3", "property": "electric field gradients and quadrupole couplings", "method": {"name": "r²SCAN", "program": "dft", "known_error": "In our tests on 74 crystals, 83 quadrupole couplings of various elements lay typically 10% from the measured ones, and within 25% four times in five, though small ones can be far off."}, "notes": ["The gradients are for atoms at rest. Vzz is the tensor's principal value of largest size. A coupling is the size of eQVzz/h, for the isotope's tabulated quadrupole moment Q (Stone, IAEA, INDC(NDS)-0833, 2021). A site's number counts its element's sites in the structure's order.", "Spin–orbit coupling is left out, which can move the gradients at and beside Pb. In our tests it moved some heavy elements' by next to nothing, and Bi's in Bi₂Se₃ by over half.", "We haven't compared a gradient at Pb with measurement, so the known error doesn't cover it."], "caution": "Some of these results are doubtful; see the notes after them.", "values": {"sites": {"Na1": {"Vzz_1e21_V_per_m2": 0.42, "asymmetry": 0.0, "Vzz_axis": "along c", "isotope": "23Na", "quadrupole_coupling_size_MHz": 1.05, "highest_NQR_line_MHz": 0.523}, "Na2": {"Vzz_1e21_V_per_m2": 0.4, "asymmetry": 0.0, "Vzz_axis": "along c", "isotope": "23Na", "quadrupole_coupling_size_MHz": 1.0, "highest_NQR_line_MHz": 0.502}, "Ag": {"Vzz_1e21_V_per_m2": -0.13, "asymmetry": 0.0}, "Pb": {"Vzz_1e21_V_per_m2": 2.71, "asymmetry": 0.0}, "F1": {"Vzz_1e21_V_per_m2": 8.7, "asymmetry": 0.11}, "F2": {"Vzz_1e21_V_per_m2": 8.27, "asymmetry": 0.15}}}, "structure": {"cell": {"a": 5.866, "c": 15.359}, "sites": [["Na", "3a", 0, 0, 0], ["Na", "3a", 0, 0, 0.5001], ["Ag", "3a", 0, 0, 0.2097], ["Pb", "3a", 0, 0, 0.711], ["F", "9b", 0.0362, 0.6623, 0.7725], ["F", "9b", 0.0441, 0.3779, 0.2757]], "relaxed_in": "r²SCAN", "starting_structure": "a calculated one from the Alexandria database"}, "ground_state": {"method": "r²SCAN", "program": "dft", "energy_above_hull_meV_per_atom": 65, "magnetic_order": "none"}, "notes_on_the_results": {"notes": ["At Ag, Pb, F1 and F2, a coarser mesh of k-points may change the gradient by up to a quarter, or by 0.04 × 10²¹ V/m² where it is small.", "The remaining notes are on the crystal's structure and ground state.", "In our runs, under 1% of the halogen-rich crystals that began from a measured structure were metals without moments. So the real crystal may distort, split its valences or take moments, and have a gap, though HSE06 seldom opened one in such a metal's own structure."]}, "run_times": {"this_property": ["r²SCAN single point with electric field gradients, 2 runs (10 atoms): 10 s (11×11×11 k-mesh) and 19 s (14×14×14 k-mesh) on 16 vCPUs (AMD EPYC)."]}}